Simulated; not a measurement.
{"material": "amorphous Ga₂O₃", "defect": "Gd in place of Ga", "method": "These results are calculated by density functional theory, in the hybrid HSE06 unless a key names another functional. The film is modelled by 6 periodic cells, with no surface, which were chosen from 8 for a low energy and a wide gap. First the learned potential PET-MAD-S 1.6 quenched them from the melt at about 50 K/ps, with springs to keep hot anions from pairing. r²SCAN then aged each by keeping whichever of over 100 local disturbances lowered it, and r²SCAN+rVV10 relaxed it to zero stress. Plain r²SCAN then relaxed its atoms once more. Each site is a random Ga atom of a cell. The film only relaxes about the defect, and isn't melted or annealed with it, so an impurity that was there during growth may be bonded otherwise. Our plane-wave PAW DFT code relaxed each charge at fixed volume and spin, first in r²SCAN (500 eV) from distorted starts and from the neighbouring charges' structures, and then in HSE06 (450 eV) from the best of those, at the k-point (¼, ¼, ¼), with Γ too for the band edges. Spin–orbit coupling and zero-point motion are left out. Charged cells have Kumagai and Oba's correction, and vertical levels that of Gake et al., both in our own code, with the film's dielectric constants from perturbation theory in r²SCAN, at Γ in one to three of its cells.", "known_error": "In our tests, mostly on vacancies, H and main-group guests in oxides and nitrides, a site's thermodynamic level in HSE06 moved by 0.05 eV in VASP at the same structures (root mean square), by 0.2 in a cell four times as large, and by 0.2 with 60% more starts, which moved a mean of six sites by 0.1. Most hardly moved, and a few by 1 eV or more. Those starts moved HSE06's vertical levels by 0.4 eV, and formation energies in both HSE06 and r²SCAN by 0.2, apart from two sites in Si₃N₄. Where we compared them, HSE06's gaps of such cells lay from about 1.5 eV under measured ones (SiO₂ and AlN) to about 1 over (Nb₂O₅), so whether a level near an edge is in a real film's gap isn't settled.", "check_against_measurements": "In HSE06, eleven vertical levels in amorphous oxides were 0.9 eV from measured absorption, photoemission and detrapping energies (root mean square), which misses our bar of 0.6, though an absorption also has the attraction that these leave out. The error in a change was 1.2 eV, against 2.1 for predicting none. HSE06's thermodynamic levels in two silicate glasses failed against redox potentials in melts: under 80% of pairs were in order, and changes were worse than predicting none. A melt compensates each charge and these cells don't, and the errors follow the defect's charge, by about 1 eV for each unit.", "warnings": ["Where a relaxed state has an unpaired hole on the film's anions, its spin was only tried parallel to the 4f shell's."], "definitions": "A level is the Fermi level at which two relaxed charges are equal in energy, whatever barrier lies between them. A vertical level keeps the atoms of its first charge, and has no attraction between electron and hole. Each method's edges are its own highest filled and lowest empty levels of the same cell with nothing added. They can be tail states, and they and the film's own traps can lie on the miscoordinated atoms that a fast quench leaves. U is the level at which a charge gains an electron less that at which it loses one. It is given only at sites where every carrier is on or beside the defect, and the spin on the Gd changes in both steps with no bond between anions made or broken, so its mean needn't be the difference of the mean levels. A carrier counts as spread if under about half of it lies in a sphere of 15 atoms' volume. So small a cell can't hold a shallow, hydrogen-like state. A state with no unpaired electron is spin-restricted. Each method has its own state of each charge, which is the lowest that it found, except that one with a spread carrier has to be 0.7 eV lower to count, and one with a carrier trapped elsewhere 0.5 eV. Charges that weren't tried can be lower, as the film itself can trap further carriers. A bond is any contact within 0.45 Å of the covalent radii's sum that no third atom bridges at over 80°. Formation energies have the Fermi level at the method's own valence edge, and exchange atoms with hcp Gd and α-Ga. They leave out what the glass itself gained, where undoing the defect shows a gain. If the Gd held all the change, its formal valence would be the charge plus 3.", "charges_tried": ["+1", "0", "−1"], "sites": 6, "levels": [{"charges": "+1/0", "above_valence_edge_in_hse06_ev": {"mean": 0.69, "standard_deviation": 0.33, "sites": 6}, "below_conduction_edge_in_hse06_ev": {"mean": 3.06, "standard_deviation": 0.34, "sites": 6}, "above_valence_edge_by_site_in_hse06_ev": [0.64, 1.28, 0.53, 0.3, 0.81, 0.58], "above_valence_edge_where_all_carriers_are_on_or_beside_the_defect_in_hse06_ev": {"mean": 0.67, "standard_deviation": 0.42, "sites": 4}, "above_valence_edge_in_r2scan_ev": {"mean": -0.01, "standard_deviation": 0.25, "sites": 6}, "notes_on_hse06": ["At 4 of the 6 sites the spin changes on the atoms beside the Gd, and hardly on the Gd itself.", "At 2 of the 6 sites a carrier lies mainly on the film's atoms beyond the defect's first neighbours at charge +1, in a trap that the film has anyway or that the defect made."]}, {"charges": "0/−1", "above_valence_edge_in_hse06_ev": null, "below_conduction_edge_in_hse06_ev": null, "above_valence_edge_by_site_in_hse06_ev": [null, null, null, null, null, null], "notes_on_hse06": ["At all 6 sites there is no value, as a carrier is spread over the cell at charge −1."]}], "vertical_levels": [{"from_charge": "+1", "to_charge": "0", "above_valence_edge_in_hse06_ev": {"mean": 2.57, "standard_deviation": 0.39, "sites": 4}, "below_conduction_edge_in_hse06_ev": {"mean": 1.15, "standard_deviation": 0.39, "sites": 4}, "above_valence_edge_by_site_in_hse06_ev": [null, 2.91, 2.4, 2.09, null, 2.88], "notes_on_hse06": ["At 2 of the 6 sites there is no value, as a carrier lay away from the defect, the orbital nearest the gap wasn't the defect's, the changed state wasn't found on it, or a calculation failed. The mean leaves such sites out."]}, {"from_charge": "0", "to_charge": "+1", "above_valence_edge_in_hse06_ev": {"mean": -0.19, "sites": 1}, "below_conduction_edge_in_hse06_ev": {"mean": 3.9, "sites": 1}, "above_valence_edge_by_site_in_hse06_ev": [null, -0.19, null, null, null, null], "notes_on_hse06": ["At 5 of the 6 sites there is no value, as a carrier lay away from the defect, the orbital nearest the gap wasn't the defect's, the changed state wasn't found on it, or a calculation failed. The mean leaves such sites out.", "At 1 of the 6 sites it lies within the valence band."]}], "states_in_hse06": [{"charge": "+1", "sites_by_where_its_carriers_lie": {"on or beside the defect": 4, "some trapped elsewhere in the film": 2}, "sites_where_it_is_the_lowest_of_the_charges_tried_somewhere_in_the_gap": 6, "sites_by_unpaired_electrons": {"8": 6}, "sites_by_element_with_most_spin": {"Gd": 6}, "the_guests_spin_and_bonds_are_of": "the 4 of these sites with no carrier elsewhere", "spin_on_the_added_Gd_where_the_state_has_unpaired_electrons": {"mean": 6.98, "standard_deviation": 0.01, "sites": 4}, "bonds_of_the_added_Gd": {"O": {"mean_number": 7.0, "mean_length_angstrom": 2.4}}, "formation_energy_in_r2scan_ev": {"mean": -3.15, "standard_deviation": 0.62, "sites": 6}}, {"charge": "0", "sites_by_where_its_carriers_lie": {"on or beside the defect": 6}, "sites_where_it_is_the_lowest_of_the_charges_tried_somewhere_in_the_gap": 6, "sites_by_unpaired_electrons": {"7": 6}, "sites_by_element_with_most_spin": {"Gd": 6}, "spin_on_the_added_Gd_where_the_state_has_unpaired_electrons": {"mean": 6.98, "standard_deviation": 0.01, "sites": 6}, "bonds_of_the_added_Gd": {"O": {"mean_number": 6.5, "mean_length_angstrom": 2.36}}, "formation_energy_in_r2scan_ev": {"mean": -3.16, "standard_deviation": 0.65, "sites": 6}}, {"charge": "−1", "sites_by_where_its_carriers_lie": {"some spread over the cell": 6}, "sites_where_it_is_the_lowest_of_the_charges_tried_somewhere_in_the_gap": 0}], "film": {"cells": 6, "atoms_in_a_cell": {"Ga": 42, "O": 63}, "atoms_of_all_its_cells_by_number_of_bonds_in_r2scan": {"Ga": {"4": 111, "5": 120, "6": 21}, "O": {"2": 10, "3": 322, "4": 46}}, "density_in_r2scan_rvv10_g_per_cm3": 5.35, "static_dielectric_constant_in_r2scan": 11.3, "electronic_dielectric_constant_in_r2scan": 3.55, "gap_in_hse06_ev": 3.75, "gap_in_r2scan_ev": 2.55, "cells_found_to_trap_one_hole_stably_with_nothing_added_in_hse06": "6 of 6", "level_of_that_hole_above_valence_edge_in_hse06_ev": {"mean": 0.84, "standard_deviation": 0.19, "sites": 6}, "cells_found_to_trap_one_electron_stably_with_nothing_added_in_hse06": "0 of 6"}, "run_times": ["a batch of r²SCAN relaxations in our DFT code, 77 runs (105 atoms): 14 to 873 s each on 16 vCPUs (AMD EPYC).", "a batch of r²SCAN single points in our DFT code, 6 runs (105 atoms): 9 to 13 s each on 16 vCPUs (AMD EPYC).", "a batch of HSE06 relaxations in our DFT code, 35 runs (105 atoms): 83 to 2,636 s each on 16 vCPUs (AMD EPYC).", "a batch of HSE06 single points in our DFT code, 10 runs (105 atoms): 29 to 470 s each on 16 vCPUs (AMD EPYC)."]}